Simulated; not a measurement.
{"material": "amorphous Ge₃₄Ga₂₀Te₃₀Se₁₆", "nominal_atomic_percent": {"Ga": 20.0, "Ge": 34.0, "Se": 16.0, "Te": 30.0}, "how_its_cells_were_made": "A learned potential (a NEP) cooled 6 melts of about 100 atoms (starting temperature 1200 K) at 0.7 K/ps, under 0.3 GPa, and another, PET-MAD, annealed them. VASP, in r²SCAN+rVV10 without spin, then relaxed each glass's atoms and volume at 0 K. The melts were cooled under a load, which was chosen to bring six trial glasses near their measured densities. So fast a quench leaves more disorder than a real glass has, and the composition may really crystallise or unmix.", "cell": "Number 1 of 6. One cell's values scatter about the glass's.", "atoms_in_the_cell": {"Ga": 20, "Ge": 34, "Se": 16, "Te": 30}, "structure": {"method": "A learned potential's quench, last relaxed in r²SCAN+rVV10 by our DFT code.", "cubic_cell_side_angstrom": 14.129, "positions_angstrom": {"Ga": [[6.92, 7.37, 5.19], [5.51, 3.89, 13.25], [4.44, 12.53, 1.39], [8.08, 4.56, 7.93], [8.5, 8.4, 10.53], [11.73, 3.88, 0.52], [4.08, 9.24, 3.29], [6.08, 11.1, 6.48], [7.81, 10.77, 2.91], [0.12, 5.72, 6.94], [0.88, 1.82, 7.77], [9.01, 10.73, 9.49], [5.54, 7.65, 8.15], [2.04, 5.02, 13.48], [4.35, 4.22, 6.78], [6.55, 0.29, 3.74], [11.9, 10.33, 12.7], [8.37, 4.55, 1.98], [3.61, 2.51, 9.79], [5.22, 10.48, 10.62]], "Ge": [[1.19, 11.45, 11.02], [10.42, 5.42, 4.63], [10.43, 12.97, 1.71], [12.13, 13.51, 10.87], [1.01, 1.0, 13.64], [5.02, 7.81, 13.97], [12.44, 12.81, 8.54], [11.38, 6.08, 9.46], [7.93, 13.82, 1.72], [13.95, 2.92, 9.81], [13.09, 13.8, 4.79], [13.05, 0.56, 7.1], [14.12, 13.19, 12.26], [10.96, 1.93, 7.01], [0.88, 6.69, 4.24], [13.27, 3.22, 4.19], [0.76, 3.56, 6.07], [10.32, 7.05, 11.58], [0.45, 8.63, 13.95], [10.82, 2.98, 4.64], [2.97, 9.31, 13.65], [12.86, 10.29, 5.71], [2.78, 12.68, 5.56], [10.35, 3.91, 8.61], [6.48, 14.0, 12.18], [12.12, 6.62, 5.93], [10.19, 4.86, 12.79], [4.96, 2.38, 1.05], [12.15, 1.84, 11.22], [10.33, 11.88, 7.69], [10.44, 11.01, 5.3], [13.71, 9.32, 7.89], [7.59, 2.29, 4.78], [3.42, 11.23, 12.08]], "Se": [[7.7, 1.13, 13.9], [7.43, 12.28, 4.82], [3.9, 10.38, 5.54], [8.24, 5.43, 5.64], [11.13, 8.21, 13.51], [3.31, 4.69, 8.86], [14.12, 6.14, 13.36], [4.8, 6.6, 6.09], [9.72, 6.43, 2.63], [10.89, 7.69, 7.72], [2.88, 0.7, 8.45], [2.95, 10.66, 1.65], [9.98, 10.56, 2.0], [12.59, 1.82, 13.58], [10.76, 13.31, 4.34], [6.69, 11.8, 0.94]], "Te": [[1.69, 2.8, 11.68], [6.38, 2.61, 7.21], [6.6, 8.43, 2.84], [9.22, 0.2, 7.96], [6.09, 3.93, 3.11], [7.58, 9.07, 7.02], [13.95, 9.23, 11.32], [12.77, 8.33, 3.97], [0.81, 11.76, 8.38], [2.43, 3.34, 1.26], [10.0, 2.44, 2.1], [3.79, 13.65, 13.19], [6.48, 12.15, 8.97], [3.91, 14.11, 3.37], [3.65, 8.85, 9.36], [7.04, 6.17, 9.73], [0.48, 11.73, 4.24], [7.77, 5.4, 13.7], [4.11, 5.96, 12.19], [9.71, 2.84, 11.02], [10.06, 12.08, 11.79], [2.98, 3.45, 4.79], [6.82, 9.3, 12.37], [13.98, 5.63, 9.62], [13.38, 5.0, 2.25], [1.57, 7.9, 6.68], [13.36, 11.78, 0.21], [14.08, 1.11, 2.92], [5.95, 2.35, 11.03], [2.94, 7.03, 2.6]]}}, "density": {"method": "The volume that VASP's r²SCAN+rVV10 gave after the learned potential's quench.", "known_error": "It was about 4% under the measured density in 32 chalcogenide glasses and films.", "g_per_cm3": 5.27}, "thermal_conductivity": {"method": "Calculated by the harmonic theory of Allen and Feldman, in r²SCAN+rVV10 without spin, by our plane-wave PAW DFT code. That relaxed the cell's atoms again at its volume, to 0.003 eV/Å, and found its force constants by perturbation theory, at 420 eV and Γ. They were interpolated to 4×4×4 wavevectors. The long-ranged forces of the Born charges are left out in this cell, where the filled and empty levels at that k-point, which may be a defect's, lie within 0.5 eV, and the levels there are smeared by 0.05 eV. A mode's diffusivity sums its couplings to the others by the heat flux, and we gave that sum's delta function a Gaussian's standard deviation of 0.43 meV, which is four spacings of the lower half of the modes. The modes have Bose–Einstein statistics, and the structure is frozen at every temperature. Anharmonicity, the long free paths of sound waves, any electrons' heat and a film's interfaces are left out.", "known_error": "It usually reads low, and it failed its check on changes. For about 35 chalcogenide glasses and films at room temperature, it gave a median of about 0.75 of the measured value, and 0.6 to 1.15 for eight in ten. Most bulk selenides read about 0.7, as did Ge₂Sb₂Te₅, the best-measured film, while one laboratory's films and two Te-rich glasses mostly read high. It followed the changes among bulk Ge–Ga–Se glasses, but among like tellurides it did worse than assuming none. Other temperatures are unchecked, and many such glasses soften or crystallise below 600 K.", "at_300_k_w_per_m_k": 0.184, "along_x_y_and_z_at_300_k_w_per_m_k": [0.189, 0.191, 0.173], "by_temperature_w_per_m_k": {"100 K": 0.166, "150 K": 0.177, "200 K": 0.181, "250 K": 0.183, "300 K": 0.184, "400 K": 0.186, "500 K": 0.186, "600 K": 0.187}}, "run_times": ["r²SCAN+rVV10 relaxation, perturbation theory and Allen–Feldman sums in our DFT code (100 atoms): 3,532 s on 16 vCPUs (AMD EPYC)."]}